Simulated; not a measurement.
{"formula": "Mg2Cd2Te3Se", "space_group": "C2", "property": "Seebeck coefficient against doping and temperature", "of": {"carriers": "electrons"}, "method": {"name": "Boltzmann equation at a constant relaxation time, on HSE06's bands with spin–orbit coupling, as our own script fitted them to its levels and r²SCAN's", "program": "The DFT code and BoltzTraP2 26.3.1"}, "notes": ["BoltzTraP2 interpolated the bands from 271 k-points that symmetry leaves distinct, and misses further points near the edges by about 1 meV.", "Each mass is that of one parabolic band with as many electrons and the same conductivity or Seebeck coefficient.", "The values without an axis are for grains of all orientations side by side. In so low a symmetry the axes are the conductivity's principal ones, which are found anew at each doping and temperature.", "While one sign of carrier conducts, the coefficient depends on how the relaxation time changes with energy, and not on its length. The second set of values has scattering in proportion to the density of states, which in doped crystals missed measurements by more, nearly always falling short, and sometimes had the wrong sign.", "The highest power factor is sought among the dopings of 10¹⁷ to 10²¹ per cm³ that give the coefficient the carriers' own sign, and leave the Fermi level within 0.5 eV of the gap.", "Doping only moves the Fermi level in the static crystal's bands, which is crude at 10²¹ per cm³. Phonon drag and polarons are left out, and whether the crystal can be so doped or so heated isn't calculated.", "The remaining notes are on the crystal's structure and ground state.", "The gap in r²SCAN+rVV10 is typically 20 to 30% too narrow, by our tests.", "With spin–orbit coupling a gap in r²SCAN+rVV10 is usually too narrow, so it needn't be nearer the real one than the gap without."], "caution": "Some of these results are doubtful; see the notes after them.", "structure": {"cell": {"a": 14.217, "b": 6.359, "c": 6.354, "beta": 116.51}, "sites": [["Mg", "4c", 0.1182, 0, 0.3837], ["Cd", "4c", 0.1219, 0.5252, 0.8632], ["Te", "2a", 0, 0.2572, 0], ["Te", "4c", 0.2498, 0.2652, 0.7406], ["Se", "2b", 0, 0.77, 0.5]], "relaxed_in": "r²SCAN+rVV10", "starting_structure": "a calculated one from the Open Quantum Materials Database"}, "values": {"net_doping_per_cm3": [1e+18, 1e+19, 1e+20, 1e+21], "seebeck_coefficient_microvolt_per_K": {"300 K": [-262, -100, -26, null], "600 K": [-353, -169, -52, null], "900 K": [-408, -219, -78, null]}, "seebeck_coefficient_with_scattering_by_density_of_states_microvolt_per_K": {"300 K": [-212, -64, -8, null], "600 K": [-298, -120, -17, null], "900 K": [-349, -162, -29, null]}, "seebeck_coefficient_by_axis_microvolt_per_K": {"best conducting": {"300 K": [-262, -99, -26, null], "600 K": [-352, -168, -53, null], "900 K": [-407, -217, -79, null]}, "second": {"300 K": [-262, -100, -26, null], "600 K": [-353, -170, -51, null], "900 K": [-409, -219, -78, null]}, "third": {"300 K": [-263, -100, -26, null], "600 K": [-353, -170, -53, null], "900 K": [-409, -219, -78, null]}}, "conductivity_over_relaxation_time_1e18_per_ohm_m_s": {"300 K": [0.17, 1.6, 12, null], "600 K": [0.15, 1.5, 11, null], "900 K": [0.14, 1.4, 11, null]}, "conductivity_over_relaxation_time_by_axis_1e18_per_ohm_m_s": {"best conducting": {"300 K": [0.17, 1.6, 12, null], "600 K": [0.16, 1.5, 12, null], "900 K": [0.15, 1.4, 11, null]}, "second": {"300 K": [0.17, 1.6, 12, null], "600 K": [0.16, 1.5, 11, null], "900 K": [0.15, 1.4, 11, null]}, "third": {"300 K": [0.16, 1.5, 12, null], "600 K": [0.15, 1.4, 11, null], "900 K": [0.14, 1.4, 11, null]}}, "fermi_level_above_the_conduction_band_bottom_eV": {"300 K": [-0.01, 0.1, 0.4, null], "600 K": [-0.08, 0.07, 0.39, null], "900 K": [-0.17, 0.03, 0.37, null]}, "conductivity_mass_in_electron_masses": {"300 K": [0.17, 0.18, 0.24, null], "600 K": [0.18, 0.19, 0.25, null], "900 K": [0.2, 0.2, 0.25, null]}, "seebeck_mass_in_electron_masses": {"300 K": [0.16, 0.17, 0.19, null], "600 K": [0.17, 0.17, 0.19, null], "900 K": [0.17, 0.17, 0.2, null]}, "highest_power_factor_over_relaxation_time_1e10_W_per_m_K2_s": {"300 K": 1.6, "600 K": 4.4, "900 K": 7.8}, "doping_at_that_power_factor_per_cm3": {"300 K": 6e+18, "600 K": 2e+19, "900 K": 3e+19}, "seebeck_coefficient_at_that_power_factor_microvolt_per_K": {"300 K": -134, "600 K": -136, "900 K": -137}, "gap_of_these_bands_eV": 2.1}, "ground_state": {"method": "r²SCAN+rVV10", "program": "dft", "energy_above_hull_meV_per_atom": 42, "magnetic_order": "none"}, "notes_on_the_results": {"notes": ["The bands are r²SCAN's, corrected by a fit to HSE06's own levels at 37 k-points. Near the edges the fit misses a point that is left out of it by about 1 meV, on average.", "The bands have a gap of 2.10 eV, against a gap of 1.81 eV in r²SCAN with spin–orbit coupling.", "Within 0.3 eV of their bottom, the conduction bands have minima at Γ (one valley).", "A null Seebeck coefficient at one doping is where the Fermi level would lie over 0.5 eV beyond the gap, which wasn't calculated."], "on_the_method": {"known_error": "In our only tests with gaps over 1 eV in r²SCAN, on three oxides and TiCoSb, whose gaps reach 2.2 eV, it fell short of all 14 measured coefficients, typically by a third."}}, "run_times": {"this_property": ["r²SCAN single point, 2 runs (8 atoms): 16 s (32 k-points) and 25 s (147 k-points) on 4 vCPUs (Intel Xeon).", "r²SCAN single point with band energies, 2 runs (8 atoms, 32 k-points): 8 s (bands at 5 k-points) and 28 s (bands at 85 k-points) on 4 vCPUs (Intel Xeon 6975P-C).", "r²SCAN+SOC single point with band energies, 8 runs (8 atoms, 32 k-points): from 14 s (bands at 6 k-points) to 59 s (bands at 92 k-points) on 16 vCPUs (AMD EPYC), summing to 4.0 min.", "Gaussian-process model of a hybrid's correction to the bands, 3 runs: 1 to 2 s each on 4 vCPUs (AMD EPYC), summing to 5 s.", "HSE06+SOC single point with band energies, 2 runs (8 atoms, 16 k-points, light settings): 4.0 min (bands at 12 k-points) and 5.4 min (bands at 18 k-points) on 16 vCPUs (AMD EPYC).", "BoltzTraP2, band interpolation and Boltzmann transport (8 atoms, 10 bands, 271 irreducible k-points): 19 s on 4 vCPUs (AMD EPYC).", "BoltzTraP2, band interpolation and search for valleys (8 atoms, 10 bands, 271 irreducible k-points): 16 s on 4 vCPUs (AMD EPYC).", "Together these used 3.7 vCPU-hours."]}}